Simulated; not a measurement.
{"material": "5 layers of GaSe, stacked as AbbA BccB AbbA BccB AbbA", "series": ["5 layers of GaSe: the stacking changes", "GaSe in alternating (ABA) stacking: the number of layers changes"], "method": "Plane-wave PAW DFT in VASP, with static nuclei and a dipole correction, for a free-standing stack. It's relaxed in r²SCAN+rVV10 at 480 eV and 12×12 k-points, and again in each of rev-vdW-DF2, optB86b-vdW and LDA, on that method's own lattice. The lattice is the lone layer's. HSE06-D3(BJ) gives single points on the r²SCAN+rVV10 structures, at 350 eV and 6×6 k-points. Levels are generalised Kohn–Sham ones, on the mesh and the lines of symmetry, or for HSE06 on its mesh and at the main method's edges and valleys. Spin–orbit coupling is left out unless it's named, and starts with spin were tried in r²SCAN+rVV10. Each layer's type of structure is assumed, and it may never have been made in that form. The stacking is chosen, and keeps its threefold symmetry. It needn't be the lowest. The FFT grids are set by hand, so that compared runs share them, and VASP warns wherever one is under its accurate size.", "definitions": "A stacking's letters are its planes' sites from the bottom, with capitals for the anions and a space between layers. Two layers are parallel if the sites run the same way from the first plane of each to its second. The binding energy is against the layers alone on the same lattice, per area of one interface, and a spacing is between the facing planes of atoms. The potential's step is the electrostatic potential in the vacuum above less that below, and so is positive where the dipole points up. An electron's vacuum level is that much higher below than above. The polarisation is the dipole per area, which is ε₀ times the step. The moved electrons are those that cross the middle of a gap as the layers are put together.", "known_errors": ["Against measurements, r²SCAN+rVV10's mean absolute error, as a share of their mean, is 16% for the steps of BN's and four dichalcogenides' parallel stacks of 2 to 6 layers (chiefly Wang et al., arXiv:2108.07659, and Cao et al., arXiv:2407.20303; 14 values, mostly too low; 18% in changes between like cases, with 13 of 16 the right way; mark met); 0.3% for hexagonal layers' lattice constants, against their bulk crystals' (11 values, mostly too high; 2.2% in changes between like cases, with 53 of 53 the right way; mark met); 1.6% for the distances between layers' middles, against their bulk crystals' (13 values, mostly too high; 3.4% in changes between like cases, with 67 of 67 the right way; mark met). The marks are our own, and were set beforehand.", "r²SCAN+rVV10's steps are 10% off measured ones in bilayers and 20% in thicker stacks, for BN and dichalcogenides. It puts MoS₂'s above those of WS₂, MoSe₂ and WSe₂, where the one study of all four puts it lowest.", "The LDA has no long-range dispersion. Its binding energies in an early sample of bilayers differ from r²SCAN+rVV10's by 34% (144 cases, mostly below, and 50% at worst).", "Band edges and gaps weren't checked against measurements. These methods' gaps, HSE06's included, are usually under a free layer's quasiparticle gap."], "layers": [{"layer": "GaSe", "structure": "of GaSe's type", "r²SCAN+rVV10": {"own_lattice_constant_A": 3.751, "strain_percent": 0.0, "size_of_its_own_step_V": 0.0}}], "each_layer_against_the_one_below": ["parallel", "parallel", "parallel", "parallel"], "lattice_constant_A": {"r²SCAN+rVV10": 3.751, "rev-vdW-DF2": 3.783, "optB86b-vdW": 3.773, "LDA": 3.706}, "binding_energy_meV_per_A2": {"r²SCAN+rVV10": 15.05, "LDA": 8.88}, "spacings_from_the_bottom_A": {"r²SCAN+rVV10": [3.303, 3.295, 3.295, 3.303], "rev-vdW-DF2": [3.219, 3.214, 3.214, 3.219], "optB86b-vdW": [3.216, 3.21, 3.21, 3.216], "LDA": [3.096, 3.094, 3.094, 3.096]}, "potential's_step_mV": {"r²SCAN+rVV10": 0.0, "rev-vdW-DF2": 0.0, "optB86b-vdW": 0.0, "LDA": 0.0, "HSE06-D3(BJ)": 0.0}, "methods_agree_on_its_sign": "too small to tell", "polarisation_pC_per_m": {"r²SCAN+rVV10": 0.0, "rev-vdW-DF2": 0.0, "optB86b-vdW": 0.0, "LDA": 0.0, "HSE06-D3(BJ)": 0.0}, "rise_of_the_mean_potential_at_the_atoms_from_each_layer_to_the_next_mV": {"r²SCAN+rVV10": [-11.2, 20.1, -20.1, 11.2], "rev-vdW-DF2": [-13.2, 27.6, -27.6, 13.2], "rev-vdW-DF2 with spin–orbit coupling": [-13.2, 27.6, -27.6, 13.2], "optB86b-vdW": [-13.6, 26.2, -26.2, 13.6], "LDA": [-22.3, 35.1, -35.1, 22.3], "HSE06": [-7.4, 17.0, -17.0, 7.4]}, "electrons_moved_up_across_each_gap_1e12_per_cm2": {"r²SCAN+rVV10": [0.61, -0.7, 0.7, -0.61]}, "gap_eV": {"r²SCAN+rVV10": 1.632, "rev-vdW-DF2": 0.949, "rev-vdW-DF2 with spin–orbit coupling": 0.93, "optB86b-vdW": 1.036, "LDA": 1.104, "HSE06": 2.044}, "valence_and_conduction_edges_against_the_vacuum_above_eV": {"r²SCAN+rVV10": [-5.427, -3.795], "rev-vdW-DF2": [-5.366, -4.417], "rev-vdW-DF2 with spin–orbit coupling": [-5.342, -4.412], "optB86b-vdW": [-5.333, -4.297], "LDA": [-5.249, -4.145], "HSE06": [-5.661, -3.617]}, "their_places": {"r²SCAN+rVV10": ["0.04 of the way from Γ to K, with 9%, 25%, 33%, 25% and 9% on the layers from the bottom", "Γ, with 13%, 23%, 27%, 23% and 13% on the layers from the bottom"], "rev-vdW-DF2 with spin–orbit coupling": ["0.07 of the way from Γ to K, with 10%, 24%, 31%, 24% and 10% on the layers from the bottom", "Γ, with 16%, 22%, 25%, 22% and 16% on the layers from the bottom"], "HSE06": ["Γ, with 8%, 25%, 33%, 25% and 8% on the layers from the bottom", "Γ, with 13%, 23%, 28%, 23% and 13% on the layers from the bottom"]}, "r²SCAN+rVV10_structure": {"cell_A": [[3.2484, -1.8754, 0.0], [3.2484, 1.8754, 0.0], [0.0, 0.0, 51.0]], "fractional_positions": {"Se": "0.0000 0.0000 0.1374; 0.0000 0.0000 0.2307; 0.3333 0.3333 0.2955; 0.3333 0.3333 0.3888; 0.0000 0.0000 0.4534; 0.0000 0.0000 0.5466; 0.3333 0.3333 0.6112; 0.3333 0.3333 0.7045; 0.0000 0.0000 0.7693; 0.0000 0.0000 0.8626", "Ga": "0.3333 0.3333 0.1602; 0.3333 0.3333 0.2079; 0.6667 0.6667 0.3183; 0.6667 0.6667 0.3660; 0.3333 0.3333 0.4762; 0.3333 0.3333 0.5238; 0.6667 0.6667 0.6340; 0.6667 0.6667 0.6817; 0.3333 0.3333 0.7921; 0.3333 0.3333 0.8398"}}, "run_times": ["r²SCAN+rVV10 relaxation in VASP, 2 runs (4 atoms): 342 to 407 s each on 8 vCPUs (AMD EPYC).", "r²SCAN+rVV10 relaxation in VASP, 2 runs (20 atoms): 2,447 to 2,602 s each on 32 vCPUs (Intel Xeon).", "r²SCAN+rVV10 relaxation in VASP (4 atoms): 219 s on 16 vCPUs (AMD EPYC).", "r²SCAN+rVV10 single point and bands in VASP (20 atoms): 1,673 s on 32 vCPUs (AMD EPYC).", "rev-vdW-DF2 relaxation in VASP, 2 runs (4 atoms): 129 to 240 s each on 8 vCPUs (AMD EPYC, Intel Xeon).", "rev-vdW-DF2 relaxation in VASP (20 atoms): 1,143 s on 16 vCPUs (AMD EPYC).", "rev-vdW-DF2 single point and bands in VASP (20 atoms): 460 s on 32 vCPUs (AMD EPYC).", "rev-vdW-DF2 single point and bands with spin–orbit coupling in VASP (20 atoms): 3,374 s on 32 vCPUs (Intel Xeon).", "optB86b-vdW relaxation in VASP, 2 runs (4 atoms): 190 to 213 s each on 8 vCPUs (AMD EPYC, Intel Xeon).", "optB86b-vdW relaxation in VASP (20 atoms): 1,194 s on 16 vCPUs (Intel Xeon).", "optB86b-vdW single point and bands in VASP (20 atoms): 677 s on 32 vCPUs (AMD EPYC).", "LDA relaxation in VASP, 2 runs (4 atoms): 106 to 153 s each on 8 vCPUs (AMD EPYC, Intel Xeon).", "LDA relaxation in VASP (20 atoms): 901 s on 16 vCPUs (AMD EPYC).", "LDA single point and bands in VASP (20 atoms): 702 s on 32 vCPUs (AMD EPYC).", "r²SCAN+rVV10 single points with spin in VASP (20 atoms): 3,048 s on 32 vCPUs (AMD EPYC).", "r²SCAN+rVV10 single points of the layers, together and alone, in VASP (20 atoms): 1,179 s on 32 vCPUs (AMD EPYC).", "HSE06-D3(BJ) single point in VASP (20 atoms): 4,032 s on 32 vCPUs (AMD EPYC)."]}